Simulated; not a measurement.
{"formula": "TlInICl", "space_group": "R3m", "property": "effective masses", "method": {"name": "r²SCAN+rVV10 without spin–orbit coupling or phonons, as the bare bands' conductivity masses, averaged over each edge's carriers at 300 K", "program": "The DFT code and BoltzTraP2 26.3.1", "known_error": "Without spin–orbit coupling, masses in compounds of Tl, Pb, Bi, Po or At can be far off, and in our tests on two lead chalcogenides were about four times the measured ones or more."}, "notes": ["A carrier's mass is the harmonic mean over directions.", "The distance to the next band is the least at one k-point, among the states within 0.1 eV of the edge.", "Spin–orbit coupling on its heavy atoms can change the masses markedly.", "Coordinates of k are in the reciprocal axes of the conventional cell.", "The remaining notes are on the crystal's structure and ground state.", "Without spin–orbit coupling, the gap in r²SCAN+rVV10 of a halide of Tl or Pb is typically about 10% too narrow.", "With spin–orbit coupling a gap in r²SCAN+rVV10 is usually too narrow, so it needn't be nearer the real one than the gap without."], "structure": {"cell": {"a": 4.523, "c": 24.493}, "sites": [["Tl", "3a", 0, 0, 0], ["In", "3a", 0, 0, 0.1501], ["I", "3a", 0, 0, 0.5732], ["Cl", "3a", 0, 0, 0.7432]], "relaxed_in": "r²SCAN+rVV10", "starting_structure": "a calculated one from the Alexandria database"}, "values": {"electron_mass_mₑ": 0.63, "electron_masses_by_direction_mₑ": {"in the ab plane": 0.55, "along c": 0.89}, "electron_density_of_states_mass_mₑ": 1.3, "effective_density_of_conduction_states_at_300_K_per_cm3": 3.9e+19, "conduction_bottom_at": "zone-boundary point k = (0.5, 0, 0.5)", "distance_to_the_next_conduction_band_eV": 1.65, "hole_mass_mₑ": 0.33, "hole_masses_by_direction_mₑ": {"in the ab plane": 0.48, "along c": 0.21}, "hole_density_of_states_mass_mₑ": 0.35, "effective_density_of_valence_states_at_300_K_per_cm3": 5.1e+18, "valence_top_at": "Γ", "distance_to_the_next_valence_band_eV": 1.61}, "ground_state": {"method": "r²SCAN+rVV10", "program": "dft", "energy_above_hull_meV_per_atom": 86, "magnetic_order": "none"}, "run_times": {"this_property": ["r²SCAN+rVV10 single point with band energies, 4 runs (4 atoms, 64 k-points): from 5 s (bands at 52 k-points) to 28 s (bands at 254 k-points) on 4 vCPUs (Intel Xeon), summing to 63 s.", "r²SCAN+rVV10 single point with band energies, 2 runs (4 atoms, 64 k-points, bands at 320 k-points): 8 to 13 s each on 16 vCPUs (Intel Xeon).", "BoltzTraP2, band interpolation and Boltzmann transport (4 atoms, 2 bands, 502 irreducible k-points): 17 s on 4 vCPUs (AMD EPYC).", "Together these used 11 vCPU-minutes."]}}